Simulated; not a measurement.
{"formula": "Fr2CuVS4", "space_group": "Fddd", "property": "relaxed structure and formation energy", "method": {"name": "r²SCAN+rVV10", "program": "dft", "known_error": "On compounds with a large volume per atom in our tests, it missed measured formation enthalpies by 0.06 eV per atom and volumes by 1.7% on average."}, "notes": ["DFT took every step of the relaxation. No distortion of lower symmetry was looked for, except any that an order of spins or orbitals brings, so the crystal may be unstable against one.", "The values with spin–orbit coupling rest on a further run, with no atom moved. All the others leave it out.", "The hull is built from a list of measured and predicted phases of these elements, in the same method. Most of those were relaxed by a learned potential and then loosely by DFT, which in a few left the potential's cell as it was.", "Our list of phases has no other structure of this formula, so none was compared.", "Nearly all the compounds of Fr from which the hull is built are copies of like elements' compounds, so a missing competing phase is likelier than usual.", "Francium has no stable isotope, so this crystal is radioactive.", "r²SCAN+rVV10 puts Cu's and Ag's filled d levels too high, so such a compound's gap is typically 0.6 to 1.1 eV too narrow, and can close."], "values": {"formation_energy_eV_per_atom": -1.209, "energy_above_hull_meV_per_atom": 0, "band_gap_eV": 1.22, "gap_is_direct": false, "least_direct_gap_eV": 1.52, "density_g_per_cm3": 4.85, "volume_Å3_per_atom": 29.48, "magnetic_order": "none", "formation_energy_with_spin_orbit_eV_per_atom": -1.211, "band_gap_with_spin_orbit_eV": 1.22, "least_direct_gap_with_spin_orbit_eV": 1.52, "dimensions_of_bonding": 3, "is_polar": false, "nearest_neighbours_Å": {"V–S": 2.17, "Cu–S": 2.28, "Fr–S": 3.53}, "neighbours": {"Fr": "8 S at 3.53 to 3.81 Å", "Cu": "4 S at 2.28 Å and 2 V at 2.72 Å [CuS₄ tetrahedron, angles 101 to 115°]", "V": "4 S at 2.17 Å and 2 Cu at 2.72 Å [VS₄ tetrahedron]", "S": "1 V at 2.17 Å, 1 Cu at 2.28 Å (V–S–Cu 75°) and 4 Fr at 3.53 to 3.81 Å"}, "lowest_mixture_of_other_formulas": [{"formula": "Fr3VS4", "space_group": "Pnma", "share_of_atoms": 0.667, "formation_energy_eV_per_atom": -1.396, "structure_is_by_analogy": true}, {"formula": "Cu3VS4", "space_group": "P-43m", "share_of_atoms": 0.333, "formation_energy_eV_per_atom": -0.698, "structure_is_from": "the Materials Project"}], "energy_above_that_mixture_meV_per_atom": -46}, "structure": {"origin_choice": 2, "cell": {"a": 5.434, "b": 14.225, "c": 24.41}, "sites": [["Fr", "16g", 0.125, 0.125, 0.3008], ["Cu", "8a", 0.125, 0.125, 0.125], ["V", "8b", 0.125, 0.125, 0.625], ["S", "32h", 0.1074, 0.2864, 0.8246]], "relaxed_in": "r²SCAN+rVV10", "before_relaxation": {"source": "a guess, made by putting other elements into another crystal's structure, with its cell estimated from like compounds, by learned potentials and a fit to DFT's volumes", "space_group": "Fddd", "origin_choice": 2, "cell": {"a": 5.528, "b": 14.47, "c": 25.189}, "sites": [["Fr", "16g", 0.125, 0.125, 0.3004], ["Cu", "8a", 0.125, 0.125, 0.125], ["V", "8b", 0.125, 0.125, 0.625], ["S", "32h", 0.1067, 0.2867, 0.8255]]}}, "notes_on_the_results": {"notes": ["Through its 4 S, Cu shares edges with 2 V. Through its 4 S, V shares edges with 2 Cu. That count leaves out Fr.", "The formation energy is relative to bcc Fr (a calculated form, as the solid has never been made), fcc Cu, bcc V and orthorhombic S₈.", "The relaxed crystal is itself among the listed phases, one built by analogy with a form of Cs₂CuVS₄.", "No moments survive from a start with parallel spins.", "The band gap is indirect, from a point near k = (0.52, 0.05, 0.02) to Γ. The least direct gap lies at a point near k = (0.52, 0.05, 0.01). Here k is in the reciprocal axes of the conventional cell."]}, "run_times": {"relaxation_and_ground_state": ["r²SCAN+rVV10 single point, 3 runs (16 atoms): from 78 s (20 k-points) to 2.7 min (20 k-points, spin-polarised) on 4 vCPUs (Intel Xeon), summing to 6.0 min.", "r²SCAN+rVV10 relaxation (16 atoms, 20 k-points, 6 steps): 2.0 min on 16 vCPUs (Intel Xeon).", "r²SCAN+rVV10 single point with band energies, 3 runs (16 atoms, 20 k-points): from 16 s (bands at 64 k-points) to 29 s (bands at 47 k-points) on 16 vCPUs, summing to 73 s.", "r²SCAN+rVV10+SOC single point with band energies (16 atoms, 20 k-points, bands at 10 k-points): 1.8 min on 16 vCPUs (Intel Xeon).", "Together these used 1.7 vCPU-hours."]}}